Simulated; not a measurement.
{"formula": "La2GeI2", "space_group": "R-3m", "property": "point defect", "of": {"defect": "Zr on La's site"}, "method": {"name": "r²SCAN+rVV10 supercell at one k-point, searched from several starting structures in PBEsol, corrected for its size, and set against HSE06's band edges", "program": "VASP 6.6.1, with our DFT code for the band edges and the permittivity, and pydefect 0.10.1 for the correction"}, "notes": ["Charges from +1 to −1 were calculated, in a supercell of 50 atoms whose images lie 11.8 Å apart. There, at one mean-value k-point, away from Γ, VASP relaxed ten defect structures with PBEsol, and then, with r²SCAN+rVV10, the best at each charge that the defect held. A relaxation stops, often at its first step in the second functional, once it is predicted to gain under 4 meV more in the first or 8 meV in the second, and that gain is counted. One that runs out of steps may have up to 50 meV left. The size correction (after Kumagai and Oba) uses a static permittivity of 7 to 35 by axis.", "I₂ is taken as no richer than at 1000 K and 1 bar, and all else is at 0 K.", "Only the nearest neighbours are listed, so longer bonds may be left out."], "caution": "The crystal's structure or ground state is in some doubt; see the notes after the results.", "values": {"host_band_gap_eV": 0.7, "stable_charges": [1, 0], "transition_levels": [{"charges": "+1/0", "above_valence_band_eV": 0.69, "below_conduction_band_eV": 0.02, "kind": "shallow donor"}], "formation_energy_with_fermi_level_at_valence_band_top_eV": {"+1": 0.37, "0": 1.06}, "formation_energy_with_fermi_level_in_mid_gap_eV": 0.72, "growth_for_these_energies": {"favours_the_defect": "most", "chemical_potentials_from_elements_at_0_K_eV": {"Zr": -0.75, "La": -1.15}, "in_equilibrium_with": ["solid LaI₃ from the Materials Project", "solid Zr₅Ge₄ from the Materials Project", "solid La₃GeI₃"]}}, "structure": {"cell": {"a": 4.47, "c": 32.493}, "sites": [["La", "6c", 0, 0, 0.3851], ["Ge", "3a", 0, 0, 0], ["I", "6c", 0, 0, 0.2183]], "relaxed_in": "r²SCAN+rVV10", "starting_structure": "a measured one from the Crystallography Open Database"}, "ground_state": {"method": "r²SCAN+rVV10", "program": "our DFT code", "energy_above_hull_meV_per_atom": 0, "magnetic_order": "none"}, "notes_on_the_results": {"notes": ["Aligned by the mean electrostatic potential, HSE06's valence-band top lies 0.10 eV below r²SCAN+rVV10's, and its conduction-band bottom 0.02 eV above r²SCAN+rVV10's, whose gap is 0.58 eV with the supercell's settings. These values leave out spin–orbit coupling, which narrows the ground state's gap by 0.08 eV. Unless it is said below, a deep level stays put while those edges move, so its depth changes by that edge's shift.", "The level (+1/0) is shallow: no deeper state of its electron was found by a search that began in PBEsol, and a hydrogen-like model with a calculated band mass of 0.48 free-electron masses binds it by roughly 0.016 eV.", "At a charge of +1, it has 3 Ge at 2.76 Å and 3 I at 3.16 Å, where La had 3 Ge at 3.08 Å and 3 I at 3.30 Å, and lies 0.3 Å off the site.", "Where Zr has a partly filled d or f shell, its levels are less sure, since r²SCAN misplaces such a shell. Much of the conduction-band bottom lies on La, whose 4f levels r²SCAN+rVV10 misplaces, so the defect's levels are less sure than usual. At a charge of −1 the extra electrons spread widely from each of the search's usual starting structures that settled in PBEsol, whose conduction band lies too low. So four distorted starting structures were relaxed again at a k-point where that band lies 0.24 eV higher. None gave a settled structure with those electrons localised in the gap. A DX centre isn't ruled out.", "The remaining notes are on the crystal's structure and ground state.", "At its size, the gap in r²SCAN+rVV10 is typically 20 to 40% too narrow, by our tests, and can be under half the real one."], "on_the_method": {"known_error": "Twenty donors' levels were 0.15 eV from measured ones on average, but the seven deeper than 0.1 eV were 0.4 off and the worst 1.4; formation energies were 0.5 eV off for Schottky and Frenkel pairs, nearly all in halides, and a like calculation of neutral oxygen vacancies was 0.8 eV off."}}, "run_times": {"this_property": ["Our DFT code, r²SCAN single point, 2 runs (5 atoms): 6 s (50 k-points) and 8 s (338 k-points) on 4 vCPUs (AMD EPYC).", "Our DFT code, r²SCAN single point with band energies, 2 runs (5 atoms, 121 k-points): 9 s (bands at 95 k-points) and 9 s (bands at 34 k-points) on 4 vCPUs (AMD EPYC).", "Our DFT code, HSE06 single point with band energies (5 atoms, 100 k-points, bands at 3 k-points): 80 s on 16 vCPUs (Intel Xeon).", "Our DFT code, r²SCAN single point with band energies (5 atoms, 98 k-points, bands at 4 k-points): 9 s on 4 vCPUs (Intel Xeon).", "Our DFT code, r²SCAN DFPT Γ-point phonons, permittivity and Born charges with their ground state (5 atoms, 338 k-points, further k-points of its own for the field's response): 88 s on 16 vCPUs (Intel Xeon).", "pydefect, finite-size charge corrections, 9 runs: 2 to 3 s each on 4 vCPUs (AMD EPYC), summing to 19 s.", "Its runs, timed or not, include those on the perfect crystal, and any on an element, but not those behind its hull of competing phases."]}}